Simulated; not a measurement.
{"formula": "GaF3", "space_group": "R-3c", "property": "the band gap in the modified Becke–Johnson potential, a semilocal stand-in for a hybrid", "method": {"name": "the mBJ potential, starting from the crystal as relaxed in r²SCAN", "program": "VASP 6.6.1", "run_in": "mBJ", "in_general": "Tran and Blaha's potential (2009) is made for gaps. It is self-consistent on the ground state's structure and magnetic order, without spin–orbit coupling. In our tests against measured gaps, it erred by 0.2 eV without bias for 29 common s–p semiconductors, where r²SCAN was 0.55 too low. mBJ averaged 0.7 too low for wide-gap insulators, 0.4 for empty d shells and 1.3 for copper(I). Open d shells can be far off. VASP gives the potential and its levels, and our own scripts find the band edges.", "caveats": ["The authors of mBJ fitted its two parameters to the measured band gaps of 23 solids, and this crystal may have been among them."]}, "values": {"band_gap_in_mBJ_in_eV": 9.06, "excess_of_the_least_direct_gap_over_the_band_gap_in_mBJ_in_eV": 0}, "structure": {"cell": {"a": 4.937, "c": 13.103}, "sites": [["Ga", "6b", 0, 0, 0], ["F", "18e", 0.3807, 0, 0.25]], "relaxed_in": "r²SCAN", "starting_structure": "a measured one from the Crystallography Open Database"}, "notes_on_the_results": {"notes": ["Band gap in mBJ, by VASP, on the structure that r²SCAN gave: 9.06 eV, direct, at Γ.", "The potential's strength c, which follows from the cell's mean of |∇ρ|/ρ, is 1.56. Becke and Johnson's own potential has c = 1.", "Band gap in r²SCAN itself, by our DFT code in the ground state: 6.22 eV, indirect, from a point near k = (0.11, 0.11, 0) to Γ. Here k is in the reciprocal axes of the conventional cell."]}, "run_times": {"this_calculation": ["VASP, mBJ ground state and band-edge search (8 atoms, 100 k-points): 50 s on 16 vCPUs (AMD EPYC)."]}}